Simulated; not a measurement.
{"formula": "Sm2Cu(SO4)2(TeO3)2", "space_group": "P-1", "property": "band gap", "method": {"name": "HSE06, without phonons or spin–orbit coupling, but for the values that name the coupling", "program": "our DFT code", "known_error": "In our tests on nine magnetic oxides of copper, HSE06's gap was always wider than the measured one, by 1.4 eV on average."}, "notes": ["Whether the gap is direct is judged in the zone of the magnetic cell, which is twice as large as the crystal's primitive cell and folds its bands.", "Real 4f levels can lie within the gap, and absorb light below it.", "Excitations within a partly filled d shell can absorb light far below this gap.", "That is with the moments along c, and is only an estimate, since a magnet's band edges may be other states in the two methods.", "The remaining notes are on the crystal's structure and ground state.", "Sm is calculated as trivalent, with its 4f electrons held in the core, so their moment and levels are left out. Its PAW file is pslibrary's, regenerated with an added f projector that was set by agreement with VASP.", "Sm's empty 4f level may really lie below the conduction band, and narrow the gap.", "The ground state's values with spin–orbit coupling are our DFT code's without it, plus the changes that VASP finds in r²SCAN, since our DFT code can't add it with our PAW files that hold 4f electrons in the core.", "r²SCAN can choose the wrong magnetic order, or give one to a crystal that really has none."], "values": {"band_gap_eV": 4.35, "gap_type": "indirect, but nearly direct", "least_direct_gap_eV": 4.38, "band_gap_with_spin_orbit_eV": 4.34, "sizes_of_the_largest_moments_within_atomic_spheres_μB": {"Cu": 0.76}}, "structure": {"cell": {"a": 5.207, "b": 7.946, "c": 8.245, "alpha": 62.16, "beta": 74.19, "gamma": 85.52}, "sites": [["Sm", "2i", 0.0672, 0.2492, 0.5204], ["Cu", "1a", 0, 0, 0], ["Te", "2i", 0.4917, 0.731, 0.1492], ["S", "2i", 0.2547, 0.7448, 0.7541], ["O", "2i", 0.1371, 0.7446, 0.9362], ["O", "2i", 0.149, 0.5834, 0.7435], ["O", "2i", 0.1781, 0.9179, 0.5963], ["O", "2i", 0.2541, 0.928, 0.1521], ["O", "2i", 0.2606, 0.5621, 0.3845], ["O", "2i", 0.2708, 0.1851, 0.7627], ["O", "2i", 0.4522, 0.2594, 0.2816]], "relaxed_in": "r²SCAN", "starting_structure": "a measured one from the Crystallography Open Database"}, "ground_state": {"method": "r²SCAN", "program": "our DFT code", "energy_above_hull_meV_per_atom": 0, "band_gap_eV": 1.73, "band_gap_with_spin_orbit_eV": 1.73, "magnetic_order_without_4f_moments": "antiferromagnetic"}, "notes_on_the_results": {"notes": ["The gap with spin–orbit coupling is HSE06's, less the 0.01 eV that the coupling takes from the gap in VASP's r²SCAN on this structure."]}, "run_times": {"this_property": ["Our DFT code, HSE06 single point with band energies (42 atoms, 18 k-points, bands at 6 k-points, spin-polarised): 24 min on 32 vCPUs (AMD EPYC)."]}}